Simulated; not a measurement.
{"formula": "PbMgI4", "space_group": "C2/m", "property": "refractive index and optical absorption", "method": {"name": "r²SCAN+rVV10 by independent particles, moved to HSE06's gap, without excitons, local fields, phonons or spin–orbit coupling", "program": "dft", "known_error": "In our tests on 54 crystals with direct gaps over 1.2 eV, it missed the refractive index measured below the gap by 3% on average, while Abbe numbers were about a quarter too high, and absorption near the edge was often only half the measured."}, "notes": ["Local fields would lower the index and the absorption most for light polarised perpendicular to its layers. In our tests on four layered semiconductors, that index less the one within the layers was 0.2 to 0.6 too high, so a large birefringence may be half the real one, and a small one many times too small or of the wrong sign. If p, d or f levels of Pb and I form a band edge, spin–orbit coupling mixes them, which can shrink the spread between polarisations.", "The onsets share the error of HSE06's gap. In our tests on ten halides of Tl or Pb, HSE06 without spin–orbit coupling missed the measured gap by 0.3 eV on average, either way.", "In our tests on five halides of Tl or Pb, HSE06's gap with the coupling was 0.4 to 1.0 eV narrower than the measured one.", "Coordinates of k are in the reciprocal axes of the conventional cell.", "The remaining notes are on the crystal's structure and ground state.", "Without spin–orbit coupling, the gap in r²SCAN+rVV10 of a halide of Tl or Pb is typically about 10% too narrow.", "With spin–orbit coupling a gap in r²SCAN+rVV10 is usually too narrow, so it needn't be nearer the real one than the gap without."], "caution": "Some of these results are doubtful; see the notes after them.", "values": {"refractive_index_at_long_wavelengths": 2.28, "electronic_permittivity": 5.22, "refractive_index_at_589_nm": 2.42, "refractive_index_at_589_nm_by_polarisation": {"at 17° from a": 2.34, "along b": 2.42, "at 11° from c": 2.51}, "birefringence_at_long_wavelengths": 0.133, "birefringence_at_589_nm": 0.168, "abbe_number": 12, "onset_of_direct_absorption_at_1_per_μm_eV": 3.59, "onset_above_band_gap_eV": 0.35, "onset_of_direct_absorption_at_10_per_μm_eV": 3.87, "direct_absorption_at_589_nm_per_μm": 0, "efficiency_of_an_ideal_solar_cell_0.5_μm_thick_by_direct_absorption_percent": 0.9}, "structure": {"cell": {"a": 15.716, "b": 4.324, "c": 7.744, "beta": 118.03}, "sites": [["Pb", "2a", 0, 0, 0], ["Mg", "2d", 0, 0.5, 0.5], ["I", "4i", 0.1228, 0, 0.7651], ["I", "4i", 0.3715, 0, 0.6777]], "relaxed_in": "r²SCAN+rVV10", "starting_structure": "a calculated one from the Alexandria database"}, "ground_state": {"method": "r²SCAN+rVV10", "program": "dft", "energy_above_hull_meV_per_atom": 20, "magnetic_order": "none"}, "notes_on_the_results": {"notes": ["Every transition is moved up by 0.33 eV, which makes the least direct gap 3.50 eV, as in HSE06. The band gap in HSE06 is 3.24 eV, and without phonons nothing is absorbed between the two.", "The transition across r²SCAN+rVV10's least direct gap, at the zone-boundary point k = (0, 0, 0.5), is allowed: its Kane energy 2|p|²/m is 2.25 eV, as a mean over polarisations.", "Some polarisation reaches 1 per μm at 3.51 eV, and at 3.74 eV all of them do, a spread of 0.22 eV. The first polarisation lies at 18° from c and the last along a, 81° apart.", "Up to 10 eV, the mean ε₂, smoothed by 0.1 eV, has peaks of 12 at 4.7 eV and 6.6 at 8.2 eV.", "Spin–orbit coupling, which is left out, narrows the least direct gap by 0.78 eV, and may move the onsets by as much. The Abbe number would be lower, with the edge so near to blue light. A solar cell's efficiency could be far from this one."]}, "run_times": {"this_property": ["HSE06 single point with band energies (6 atoms, 48 k-points, bands at 6 k-points): 23 s on 16 vCPUs (Intel Xeon).", "r²SCAN+rVV10 single point with independent-particle optics (6 atoms, 80 k-points, 86 bands, k·p interpolation between the k-points): 1.8 min on 4 vCPUs (Intel Xeon).", "r²SCAN+rVV10 single point with independent-particle optics (6 atoms, 80 k-points, 1 k-point for the optics, 16 empty bands): 29 s on 4 vCPUs (Intel Xeon).", "Together these used 15 vCPU-minutes."]}}